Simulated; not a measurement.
{"formula": "Y3Al5O12", "space_group": "Ia-3d", "property": "relaxed structure and formation energy", "method": {"name": "r²SCAN", "program": "dft", "known_error": "On oxides and halides in our tests, it missed measured formation enthalpies by 0.07 eV per atom and volumes by 1% on average. Its competing phases and elements may have used one too. Put on one zero, their energies agreed within 0.13 meV per atom in nine of ten, but about one magnetic run in fifty ended in another state."}, "notes": ["A learned potential took the relaxation's first steps, and DFT finished it. No distortion of lower symmetry was looked for, except any that an order of spins or orbitals brings, so the crystal may be unstable against one.", "The hull is built from a list of measured and predicted phases of these elements, in the same method. Most of those were relaxed by a learned potential and then loosely by DFT, which in a few left the potential's cell as it was.", "In our tests the cohesive energies of 22 transition metals missed by 0.4 eV per atom on average, and a compound carries its elements' errors in proportion.", "A label such as Al1 counts that element's sites, in the structure's order.", "The formation energy is relative to hcp Y (ferromagnetic in r²SCAN, unlike the real metal; the moments lower that metal by about 40 meV per Y atom), fcc Al and O₂ molecules.", "Our list of phases has no other structure of this formula, so none was compared.", "The gap in r²SCAN is typically 20 to 30% too narrow, by our tests."], "values": {"formation_energy_eV_per_atom": -3.577, "energy_above_hull_meV_per_atom": 0, "cohesive_energy_eV_per_atom": 6.8, "band_gap_eV": 5.1, "gap_is_direct": true, "least_direct_gap_eV": 5.1, "density_g_per_cm3": 4.55, "volume_Å3_per_atom": 10.83, "magnetic_order": "none", "dimensions_of_bonding": 3, "is_polar": false, "nearest_neighbours_Å": {"Al–O": 1.77, "Y–O": 2.31}, "neighbours": {"Y": "8 O (4 at 2.31 and 4 at 2.44 Å)", "Al1": "6 O at 1.92 Å [AlO₆ octahedron, angles 87 to 93°]", "Al2": "4 O at 1.77 Å [AlO₄ tetrahedron, angles 100 to 114°]", "O": "2 Al at 1.77 and 1.92 Å (131° apart) and 2 Y at 2.31 and 2.44 Å"}, "shortest_distances_of_other_pairs_Å": {"Y–Al": 3.0, "Al–Al": 3.36, "Y–Y": 3.68}, "lowest_mixture_of_other_formulas": [{"formula": "YAlO3", "space_group": "Pnma", "share_of_atoms": 0.75, "formation_energy_eV_per_atom": -3.638, "structure_is_from": "the Materials Project"}, {"formula": "Al2O3", "space_group": "R-3c", "share_of_atoms": 0.25, "formation_energy_eV_per_atom": -3.308, "structure_is_from": "the Materials Project"}], "energy_above_that_mixture_meV_per_atom": -21}, "measured": ["Measured at an unlisted temperature: a = 12.000 Å (Dobrzycki et al., Inorganic Chemistry, 2004; COD 4312143). The relaxed volume is 0.2% larger. In the measured cell, the relaxed fractional coordinates put every atom within 0.01 Å of its measured place.", "The measured bulk modulus is 185 GPa, at room temperature, on a single crystal (quoted by Santonocito et al., Scientific Reports, 2024).", "The measured isotropic shear modulus is 114 GPa, at room temperature, on a single crystal (quoted by Santonocito et al., Scientific Reports, 2024).", "The measured isotropic Young's modulus is 283 GPa, at room temperature, on a single crystal (quoted by Santonocito et al., Scientific Reports, 2024).", "The measured isotropic Poisson's ratio is 0.25, at room temperature, on a single crystal (quoted by Santonocito et al., Scientific Reports, 2024).", "The measured hardness is 16.7 GPa, a Vickers hardness, corrected for its variation with load, by microindentation, on the (111) face of a single crystal (Sirdeshmukh et al., Bulletin of Materials Science, 2001).", "The measured longitudinal speed of sound is 8.6 km/s, at room temperature, from the elastic constants, on a synthetic crystal (assessed by Anderson, American Mineralogist, 1966).", "The measured transverse speed of sound is 4.95 km/s, at room temperature, from the elastic constants, on a synthetic crystal (assessed by Anderson, American Mineralogist, 1966).", "The measured Debye temperature is 741 K (quoted by Tachibana et al., Journal of Physics: Condensed Matter, 2025).", "The measured melting point is 2213 K (quoted by Klimm et al., arXiv:0804.2545, 2008).", "The measured heat capacity is 17.9 J/(K·mol of atoms) (quoted by Swanson, thesis, 2021).", "The measured thermal conductivity of the lattice is 11.49 W/(m K), at 298 K, by laser flash, on a single crystal (Hofmeister, 2006).", "The measured refractive index is 1.804, for light of 2,000 nm, by minimum deviation in a prism, on a single crystal (Bond, Journal of Applied Physics, 1965).", "The measured lowest 4f–5d absorption of dilute Ce³⁺ in this crystal is 2.71 eV (assessed by Dorenbos, Journal of Materials Chemistry C, 2023).", "The measured Stokes shift of dilute Ce³⁺ in this crystal is 0.33 eV (assessed by Dorenbos, Journal of Materials Chemistry C, 2023).", "The measured higher 5d–4f emission band of dilute Ce³⁺ in this crystal is 2.38 eV, from the absorption and Stokes shift (assessed by Dorenbos, Journal of Materials Chemistry C, 2023).", "The measured elastic constants are C₁₁ = 334 GPa, C₁₂ = 111.2 GPa and C₄₄ = 115.1 GPa, at room temperature, on a single crystal (quoted by Santonocito et al., Scientific Reports, 2024).", "Measured: band gap 8.0 eV.", "Measured: band gap 6.5 eV.", "Measured: density 4.56 g/cm³ (298 K, Ce-activated).", "Measured: density 4.58 g/cm³ (garnet, single crystal).", "Measured: density 4.56 g/cm³ (garnet, cubic).", "Measured: formation enthalpy -7177 kJ/mol, or -3.719 eV/atom (298 K, calorimetry).", "Measured: formation enthalpy -3.719 eV/atom (298 K, calorimetry).", "Measured: formation enthalpy -7177 kJ/mol (298 K, calorimetry).", "Measured: optical gap 6.2 eV (garnet, approximate, ultraviolet absorption).", "Measured: optical gap 6.9 eV (295 K, host exciton peak).", "Measured: optical gap 6.4 eV (garnet, single crystal).", "Measured: volume 10.83 Å³/atom (diffraction).", "Measured: volume 10.80 Å³/atom (293 K, diffraction).", "Measured: volume 10.77 Å³/atom (293 K, diffraction)."], "structure": {"cell": {"a": 12.01}, "sites": [["Y", "24c", 0.125, 0, 0.25], ["Al", "16a", 0, 0, 0], ["Al", "24d", 0.375, 0, 0.25], ["O", "96h", 0.0307, 0.0504, 0.6489]], "relaxed_in": "r²SCAN", "before_relaxation": {"source": "a measured one from the Crystallography Open Database", "space_group": "Ia-3d", "cell": {"a": 12}, "sites": [["Y", "24c", 0.125, 0, 0.25], ["Al", "16a", 0, 0, 0], ["Al", "24d", 0.375, 0, 0.25], ["O", "96h", 0.0303, 0.0506, 0.6488]]}}, "notes_on_the_results": {"notes": ["Through its 8 O, Y shares edges with 4 Y and 6 Al, and corners with 4 Al. Through its 6 O, Al1 shares edges with 6 Y, and corners with 6 Al (Al–O–Al 131°). Through its 4 O, Al2 shares edges with 2 Y, and corners with 4 Y and 4 Al (Al–O–Al 131°).", "The relaxed crystal is itself among the listed phases, one from the Materials Project, and the Materials Project or the COD lists a sample in its space group.", "No moments survive from a start with parallel spins.", "The band gap is direct, at Γ."]}, "run_times": {"relaxation_and_ground_state": ["The learned potential PET-MAD, first guess at the structure, which DFT may not use (80 atoms): 15 s on 4 vCPUs (AMD EPYC).", "r²SCAN single point, 2 runs (80 atoms): 12 s (3×3×3 k-mesh, spin-polarised) and 14 s (4×4×4 k-mesh) on 16 vCPUs.", "r²SCAN relaxation (80 atoms, 3×3×3 k-mesh, 5 steps): 9 s on 16 vCPUs (AMD EPYC).", "r²SCAN single point with band energies, 3 runs (80 atoms, 3×3×3 k-mesh): from 10 s (bands at 8 k-points) to 11 s (bands at 2 k-points) on 16 vCPUs, summing to 31 s.", "Together these used 19 vCPU-minutes."]}}